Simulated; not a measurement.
{"formula": "As3Se4", "space_group": "C2/m", "property": "Bader charges", "method": {"name": "r²SCAN+rVV10, with Bader's analysis of the density", "program": "our DFT code", "known_error": "In our tests on over 100 crystals, our DFT code's and VASP's mean charges of an element differed by 0.01 e in the median, and by about 0.3 e at most, in perchlorates, where our DFT code's match a calculation with all the electrons."}, "notes": ["Sites are numbered by element in the order of the structure's list, and are given only where an element's atoms differ by 0.05 e or more.", "A Bader charge is not an oxidation state: in a salt it's usually smaller, and in an alloy it also counts how the atoms share the space.", "Our own script averages the atoms' charges, and gives any maximum of the density on a bond between two like atoms of a non-metal or metalloid to those atoms.", "Electrons between the atoms, as in an electride, count as an atom's unless the density has a maximum there."], "structure": {"cell": {"a": 6.785, "b": 3.861, "c": 12.479, "beta": 97.83}, "sites": [["As", "2a", 0, 0, 0], ["As", "4i", 0.3841, 0, 0.2725], ["Se", "4i", 0.1199, 0, 0.3816], ["Se", "4i", 0.2927, 0, 0.8741]], "relaxed_in": "r²SCAN+rVV10", "starting_structure": "a calculated one from the Alexandria database"}, "values": {"mean_charges_e": {"As": 0.5, "Se": -0.38}, "charges_of_unlike_sites_e": {"Se1": -0.34, "Se2": -0.41}, "mean_basin_volumes_Å3": {"As": 18.8, "Se": 26.4}}, "ground_state": {"method": "r²SCAN+rVV10", "program": "our DFT code", "energy_above_hull_meV_per_atom": 123, "magnetic_order": "none"}, "run_times": {"this_property": ["Our DFT code, r²SCAN+rVV10 single point with Bader charges (7 atoms, 588 k-points): 12 s on 16 vCPUs (AMD EPYC)."]}}